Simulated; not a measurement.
{"formula": "Na2AlUS5", "space_group": "Cmc2_1", "property": "magnetic ground state among collinear orders", "method": {"name": "r²SCAN", "program": "dft", "known_error": "On compounds of Ce, Yb and the actinides in our tests, it told rightly whether a magnet has a net moment or is an antiferromagnet in 29 of 41, and gave moments to 30 of 43 that have no magnetic order. Its competing phases and elements may have used any of our builds. Put on one zero, their energies agreed within 0.13 meV per atom in nine of ten, but about one magnetic run in fifty ended in another state."}, "notes": ["The moments are spins alone, and a site's is that within a sphere whose radius is about 0.4 of its atom's shortest bond.", "A label such as S1 counts that element's sites, in the structure's order.", "The values with spin–orbit coupling rest on a further run, with no atom moved and the spins started along c. All the others leave it out. A small change in an actinide's spin doesn't show that the coupling matters little.", "A partly filled 5f shell has several states in r²SCAN, and a calculation can end in one that is up to 0.1 eV per atom above the lowest, with another gap and another ranking of the magnetic orders.", "The moments on uranium are the spins alone, without the orbital moment, which opposes the spin and is usually as large or larger. The real moments on uranium, and their order, may be quite different, or they may vanish.", "r²SCAN puts the filled 5f levels of uranium too high and the empty ones too low, so the real gap may be much wider than r²SCAN's.", "With spin–orbit coupling a gap in r²SCAN is usually too narrow, so it needn't be nearer the real one than the gap without."], "caution": "Some of these results are doubtful; see the notes after them.", "structure": {"cell": {"a": 3.934, "b": 16.875, "c": 13.096}, "sites": [["Na", "4a", 0, 0.0811, 0], ["Na", "4a", 0, 0.105, 0.3184], ["Al", "4a", 0, 0.428, 0.2413], ["U", "4a", 0, 0.2251, 0.6236], ["S", "4a", 0, 0.063, 0.6411], ["S", "4a", 0, 0.279, 0.9934], ["S", "4a", 0, 0.2918, 0.2633], ["S", "4a", 0, 0.3689, 0.6501], ["S", "4a", 0, 0.4943, 0.3806]], "relaxed_in": "r²SCAN", "starting_structure": "a calculated one from the Alexandria database"}, "values": {"magnetic_order": "antiferromagnetic", "kind_of_order_is_decided_in_this_method": true, "net_moment_μB_per_formula_unit": 0.0, "site_moments_μB": {"U": [1.15, -1.15], "S1": [0.04, -0.04], "S4": [0.07, -0.07]}, "with_spin_orbit": {"sizes_of_spin_moments_μB": {"U": 1.04}}, "without_it_on_the_same_k_points": {"sizes_of_spin_moments_μB": {"U": 1.15}}, "list_of_orders": [{"order": "the ground state's order (spins opposed in all of the U–U pairs at 3.93 Å, half at 6.89 Å and half at 8.66 Å)", "energy_meV_per_magnetic_atom": -4.0}, {"order": "spins opposed in none of the U–U pairs at 3.93 Å, all at 6.89 Å and all at 8.66 Å", "energy_meV_per_magnetic_atom": -1.2}, {"order": "spins opposed in none of the U–U pairs at 3.93 Å, half at 6.89 Å and all at 8.66 Å", "energy_meV_per_magnetic_atom": -1.1}, {"order": "spins opposed in none of the U–U pairs at 3.93 Å, none at 6.89 Å and all at 8.66 Å", "energy_meV_per_magnetic_atom": -1.0}, {"order": "parallel spins", "energy_meV_per_magnetic_atom": 0}]}, "ground_state": {"method": "r²SCAN", "program": "dft", "energy_above_hull_meV_per_atom": 89}, "notes_on_the_results": {"notes": ["By their coarse meshes of k-points, the list's energies can be several meV off.", "Spins are opposed in all of the U–U pairs at 3.93 Å. The spins form (110) layers 1.7 to 2.1 Å apart, two up and two down.", "This is the lowest state found from eight collinear starts. The list's distances and energies, per U, are from rougher runs with fewer k-points, on the structure relaxed from parallel spins. With the full k-points, and relaxed only where that promised a gain, this state lies 4.0 meV per U below parallel spins. Relaxing this order promised next to no gain, so its structure is the one to which the parallel start relaxed. The list leaves out further states, from −0.2 up."]}}